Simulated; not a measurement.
{"formula": "K2Ce(NO3)6", "space_group": "P2_1/c", "property": "band gap", "method": {"name": "HSE06, without phonons or spin–orbit coupling, but for the values that name the coupling", "program": "dft", "known_error": "In our three tests on gaps that end in an empty f level, HSE06 without spin–orbit coupling lay 0 to 1.1 eV above the measured optical gap."}, "notes": ["HSE06's band edges were sought on its k-mesh, at points where the ground state's bands lie at or near their edges, and where its own levels pointed to a narrower gap. So a place that symmetry doesn't fix is usually taken from those bands, and is only rough.", "The change that spin–orbit coupling makes to the gap is from HSE06 made self-consistent with it.", "Coordinates of k are in the reciprocal axes of the conventional cell."], "values": {"band_gap_eV": 3.21, "gap_type": "direct", "valence_top_at": "near k = (0, 0.33, 0)", "conduction_bottom_at": "near k = (0, 0.33, 0)", "least_direct_gap_eV": 3.21, "band_gap_with_spin_orbit_eV": 3.06, "least_direct_gap_with_spin_orbit_eV": 3.06}, "structure": {"cell": {"a": 8.348, "b": 6.717, "c": 14.871, "beta": 122.29}, "sites": [["K", "4e", 0.3882, 0.2174, 0.3407], ["Ce", "2a", 0, 0, 0], ["N", "4e", 0.1042, 0.7163, 0.8872], ["N", "4e", 0.221, 0.7316, 0.1864], ["N", "4e", 0.3319, 0.2442, 0.0479], ["O", "4e", 0.0171, 0.1449, 0.1604], ["O", "4e", 0.0453, 0.715, 0.122], ["O", "4e", 0.1493, 0.6054, 0.8406], ["O", "4e", 0.1729, 0.7044, 0.9865], ["O", "4e", 0.2418, 0.224, 0.5928], ["O", "4e", 0.2886, 0.0855, 0.9927], ["O", "4e", 0.2976, 0.6133, 0.6748], ["O", "4e", 0.3145, 0.6087, 0.2547], ["O", "4e", 0.4517, 0.1428, 0.5549]], "relaxed_in": "r²SCAN", "starting_structure": "a measured one from the Crystallography Open Database"}, "ground_state": {"method": "r²SCAN", "program": "dft", "energy_above_hull_meV_per_atom": 0, "band_gap_eV": 1.92, "magnetic_order": "none"}, "notes_on_the_results": {"notes": ["The conduction bands are as low at the zone-boundary point k = (0.5, 0, 0), to within 0.01 eV."]}, "run_times": {"this_property": ["HSE06 single point with band energies (54 atoms, 18 k-points, bands at 7 k-points): 8.4 min on 32 vCPUs (AMD EPYC).", "HSE06 single point with band energies (54 atoms, 8 k-points, bands at 5 k-points): 6.3 min on 16 vCPUs (AMD EPYC).", "r²SCAN+SOC single point with band energies (54 atoms, 12 k-points, with a search for the band edges over many further k-points): 39 s on 16 vCPUs (AMD EPYC).", "HSE06+SOC single point with band energies (54 atoms, 8 k-points, bands at 3 k-points): 17 min on 32 vCPUs (Intel Xeon).", "Together these used 15 vCPU-hours."]}}